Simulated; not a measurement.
{"material": "amorphous SiO₂/largely crystalline HfO₂ with an oxide layer of 75% Nb and 25% Ta", "family": "dipole layers between amorphous silica and largely crystalline hafnia", "design": {"dopant": "Ta", "codopant": "Nb", "share": 75}, "added_cations_1e14_per_cm2": {"Nb": 5.44, "Ta": 1.81}, "method": "Learned potentials made this structure. NEP89 quenched the two films, and PET-MAD relaxed them, and then, with every mass set to 25 u, melted the middle of the stack at 5000 K, held it at 3200 K for 4.5 ps, cooled it to 1400 K in 9 ps and then to 100 K, and relaxed it. r²SCAN at 500 eV (PAW, Γ point, dipole correction) then relaxed it for up to 12 steps, towards 0.12 eV/Å. Atoms tagged 0 stayed where the potentials put them, and those tagged 2 moved as one body. The undoped stacks' and crystalline oxides' values were calculated beforehand in the DFT code, with the same PAW files. A threshold shift is the vacuum step of a blank, which is the same stack with a layer of HfO₂, less this stack's.", "check_against_measurements": "This method missed its check: for six elements, differences between mean shifts were 0.32 V off, where 0.25 was allowed and predicting no change gives 0.44. That supports a large change's direction, and not its size. The other quantities are unchecked. No measured shift was compared for Nb.", "limits": "There is no silicon channel, gate metal or fixed charge, and the layer was put at the interface by hand. The potentials have no explicit long-range electrostatics. PET-MAD's energies favour large dipoles more than r²SCAN's do, so it probably exaggerates differences between layers. The slab's free faces can set its gap. The melt's height is fixed by an assumed volume for each oxide, which the added thickness mostly repeats.", "note": "This is one small glass. Its step scatters from glass to glass by 0.6 to 1.2 V, depending on the layer, so only the mean of many is a prediction. A state's shares are as the DFT code divides it among the atoms, and another division would give other shares.", "zero_of_the_shifts": "The blank only adds HfO₂ to HfO₂, which should shift nothing, yet its vacuum step lies 0.26 ± 0.05 V from that of the stack with no layer, for an unknown cause. So the zero of these shifts is unsure by about that much, and those from the blank were mostly more negative than the measured ones.", "threshold_shift_of_all_cells_V": {"mean": -0.292, "standard_error": 0.065, "cells": 128, "mean_from_the_stack_with_no_layer": -0.027}, "r2SCAN": {"vacuum_step_hafnia_less_silica_eV": -0.046, "slab_gap_eV": 2.428, "highest_filled_state_shares": {"O": 0.96, "Si": 0.0, "Hf": 0.04, "Nb": 0.0, "Ta": 0.0}, "lowest_empty_state_shares": {"O": 0.31, "Si": 0.03, "Hf": 0.0, "Nb": 0.66, "Ta": 0.0}, "threshold_shift_V": -1.382, "largest_force_left_eV_per_angstrom": 0.096, "dopants": {"Nb": {"effective_coordination_number": 4.49, "oxygen_bond_angstrom": 1.924, "share_of_its_oxygens_on_Si": 0.3, "share_of_its_oxygens_on_Hf": 0.59}, "Ta": {"effective_coordination_number": 4.65, "oxygen_bond_angstrom": 1.923, "share_of_its_oxygens_on_Si": 0.2, "share_of_its_oxygens_on_Hf": 0.6}}, "Si_O_Si_bridges": 41, "oxygens_on_one_Si": 14, "O_O_bonds": 0}, "structure_from_the_learned_potentials": {"cell_angstrom": [10.5, 10.5, 30.0], "elements": "O Si Si Si O O O Si O O O Si Si O Si O Si Si Si O Si O O Si O O O Si Si O O O O O Si O O Si O O Si O O O O Si O O Si O O O O Si O Si O O O Si Si O O Si O O O O O O O O O O O O O O O Hf O O O Hf O O O Hf O O Hf O Hf O O O O Hf O O O Hf O O Hf O O Hf Hf Hf O O O Hf O Hf O O O O O Hf Hf Hf Hf O O O Hf Hf O O Hf O O O Hf Hf Hf O Hf O O O O O O Nb O Nb Ta Nb Nb O O O O O O O O O O O Nb Ta Nb O O O O O", "tags": "0011110000011011100100011010011000111010011111001101010011111000110111101221211111121212122121112112222112212112212122121212211112221222112122211111111111111111111111111111", "positions_angstrom": [[3.377, 3.662, 5.995], [4.443, 4.417, 6.979], [7.129, 6.553, 9.13], [1.697, 10.087, 15.24], [6.448, 5.795, 10.373], [7.327, 7.681, 12.235], [4.053, 10.207, 8.444], [3.452, 9.07, 7.441], [10.32, 10.194, 5.809], [0.429, 7.787, 7.092], [9.6, 4.135, 7.307], [3.522, 7.147, 12.618], [4.992, 0.287, 9.626], [0.727, 4.237, 5.351], [4.009, 1.085, 14.122], [4.175, 1.628, 9.918], [0.847, 8.213, 11.431], [1.226, 7.245, 8.44], [0.24, 4.218, 8.425], [3.865, 2.28, 13.022], [5.361, 7.169, 6.924], [0.87, 9.965, 8.264], [9.397, 2.346, 5.318], [8.57, 7.028, 11.365], [0.715, 1.22, 10.191], [4.699, 8.564, 6.537], [8.078, 2.576, 10.619], [9.644, 3.925, 5.72], [10.428, 0.563, 8.939], [1.871, 7.312, 12.393], [9.016, 0.159, 9.647], [4.219, 6.012, 6.856], [7.773, 5.666, 7.951], [6.551, 6.678, 5.931], [0.72, 0.711, 11.736], [5.12, 3.785, 10.932], [10.195, 3.821, 9.878], [0.819, 9.331, 6.764], [2.77, 0.01, 14.082], [2.749, 7.837, 8.279], [1.814, 3.294, 6.198], [8.303, 7.432, 9.804], [1.462, 1.883, 12.583], [8.367, 10.286, 16.288], [5.726, 5.251, 13.01], [2.58, 3.042, 12.339], [6.019, 4.172, 6.586], [0.948, 5.666, 8.537], [7.777, 0.976, 10.328], [6.521, 0.774, 9.304], [9.992, 1.498, 7.685], [9.84, 7.908, 11.888], [1.41, 1.772, 5.788], [4.002, 3.208, 9.921], [2.364, 9.515, 6.313], [7.235, 5.285, 6.441], [3.444, 6.391, 14.08], [2.626, 3.4, 10.75], [0.841, 7.786, 9.904], [9.125, 3.782, 11.1], [5.362, 5.283, 11.433], [4.112, 3.984, 8.504], [5.928, 7.349, 8.451], [10.37, 1.303, 6.104], [8.777, 5.386, 11.377], [9.648, 3.307, 12.543], [1.483, 3.366, 7.796], [1.08, 8.594, 15.165], [5.108, 9.769, 10.893], [0.286, 3.914, 14.764], [2.182, 4.403, 13.037], [8.346, 4.826, 5.325], [0.452, 6.107, 18.449], [3.512, 5.328, 22.865], [0.011, 0.076, 22.861], [7.291, 6.5, 18.908], [7.01, 7.855, 22.674], [3.258, 3.319, 19.957], [6.116, 2.324, 18.787], [3.897, 9.633, 17.986], [5.271, 6.899, 21.074], [1.651, 1.403, 21.008], [0.015, 9.355, 17.976], [0.012, 3.854, 24.25], [0.485, 0.733, 15.355], [8.76, 2.56, 24.622], [9.537, 2.57, 16.554], [1.761, 1.19, 23.144], [7.113, 9.679, 20.083], [5.26, 7.812, 24.63], [3.512, 3.852, 24.247], [8.602, 3.549, 19.688], [5.263, 1.189, 23.144], [5.568, 9.986, 16.73], [2.095, 6.478, 20.836], [8.927, 1.315, 21.028], [3.51, 2.601, 22.661], [7.108, 1.117, 20.118], [6.587, 2.091, 16.298], [1.765, 5.0, 24.681], [3.511, 0.074, 22.858], [8.761, 6.446, 23.161], [1.76, 2.56, 24.615], [9.232, 7.558, 16.343], [0.264, 4.348, 16.747], [8.762, 10.256, 24.678], [0.012, 5.33, 22.869], [6.994, 7.795, 20.532], [0.01, 9.109, 24.257], [0.944, 7.85, 17.162], [0.4, 4.257, 20.302], [5.261, 2.558, 24.616], [0.004, 2.605, 22.663], [9.913, 0.61, 17.365], [5.262, 4.999, 24.68], [2.15, 4.949, 19.401], [0.002, 7.856, 22.675], [8.758, 7.813, 24.636], [7.242, 9.089, 14.318], [7.01, 2.603, 22.662], [4.587, 4.164, 15.577], [8.761, 1.193, 23.147], [7.838, 3.096, 17.748], [5.263, 6.441, 23.158], [7.013, 3.852, 24.249], [8.685, 6.682, 20.966], [5.197, 1.236, 21.007], [8.916, 4.85, 17.493], [1.079, 5.699, 14.038], [3.511, 9.108, 24.253], [7.013, 5.328, 22.866], [1.762, 10.255, 24.675], [9.236, 5.484, 19.442], [5.26, 10.255, 24.676], [1.758, 7.813, 24.628], [8.763, 5.001, 24.682], [4.832, 2.686, 17.138], [3.547, 7.751, 20.377], [7.011, 9.107, 24.256], [1.93, 3.922, 17.672], [1.761, 6.442, 23.158], [7.012, 0.075, 22.861], [3.509, 7.853, 22.673], [5.188, 8.125, 18.871], [1.353, 9.716, 11.667], [9.684, 6.421, 13.902], [7.039, 6.154, 15.103], [6.216, 9.346, 12.474], [3.443, 9.834, 20.013], [10.416, 2.41, 20.498], [3.468, 1.512, 20.279], [9.853, 2.082, 14.045], [5.525, 6.26, 18.081], [2.617, 7.986, 18.329], [4.035, 6.246, 11.375], [2.451, 10.005, 16.677], [7.378, 0.125, 11.688], [5.455, 0.297, 13.812], [9.912, 0.639, 12.675], [4.596, 8.308, 12.892], [0.333, 1.762, 18.854], [3.989, 5.795, 19.016], [8.183, 1.653, 14.336], [4.083, 1.622, 15.627], [6.787, 0.23, 15.573], [5.138, 5.674, 14.813], [8.383, 7.408, 14.807], [4.937, 6.842, 16.4], [3.782, 1.246, 18.382], [1.199, 6.031, 15.95], [6.078, 4.48, 17.601], [8.298, 1.181, 18.441]]}, "structure_after_r2SCAN": {"cell_angstrom": [10.5, 10.5, 30.0], "elements": "O Si Si Si O O O Si O O O Si Si O Si O Si Si Si O Si O O Si O O O Si Si O O O O O Si O O Si O O Si O O O O Si O O Si O O O O Si O Si O O O Si Si O O Si O O O O O O O O O O O O O O O Hf O O O Hf O O O Hf O O Hf O Hf O O O O Hf O O O Hf O O Hf O O Hf Hf Hf O O O Hf O Hf O O O O O Hf Hf Hf Hf O O O Hf Hf O O Hf O O O Hf Hf Hf O Hf O O O O O O Nb O Nb Ta Nb Nb O O O O O O O O O O O Nb Ta Nb O O O O O", "tags": "0011110000011011100100011010011000111010011111001101010011111000110111101221211111121212122121112112222112212112212122121212211112221222112122211111111111111111111111111111", "positions_angstrom": [[3.377, 3.662, 5.995], [4.443, 4.417, 6.979], [7.126, 6.548, 9.131], [1.712, 10.107, 15.206], [6.44, 5.792, 10.367], [7.314, 7.704, 12.195], [4.053, 10.207, 8.444], [3.452, 9.07, 7.441], [10.32, 10.194, 5.809], [0.429, 7.787, 7.092], [9.6, 4.135, 7.307], [3.52, 7.153, 12.603], [4.983, 0.29, 9.635], [0.727, 4.237, 5.351], [4.014, 1.119, 14.102], [4.173, 1.638, 9.913], [0.84, 8.233, 11.416], [1.226, 7.245, 8.44], [0.24, 4.218, 8.425], [3.851, 2.305, 12.995], [5.361, 7.169, 6.924], [0.87, 9.965, 8.264], [9.397, 2.346, 5.318], [8.564, 7.03, 11.357], [0.69, 1.236, 10.194], [4.699, 8.564, 6.537], [8.067, 2.564, 10.612], [9.644, 3.925, 5.72], [10.428, 0.563, 8.939], [1.878, 7.338, 12.356], [9.008, 0.153, 9.625], [4.219, 6.012, 6.856], [7.773, 5.666, 7.951], [6.551, 6.678, 5.931], [0.695, 0.736, 11.744], [5.115, 3.794, 10.936], [10.172, 3.828, 9.868], [0.819, 9.331, 6.764], [2.792, 0.029, 14.053], [2.749, 7.837, 8.279], [1.814, 3.294, 6.198], [8.309, 7.425, 9.789], [1.448, 1.91, 12.566], [8.384, 10.328, 16.218], [5.73, 5.281, 13.006], [2.564, 3.064, 12.317], [6.019, 4.172, 6.586], [0.948, 5.666, 8.537], [7.768, 0.97, 10.31], [6.509, 0.772, 9.289], [9.992, 1.498, 7.685], [9.836, 7.912, 11.868], [1.41, 1.772, 5.788], [4.003, 3.215, 9.923], [2.364, 9.515, 6.313], [7.235, 5.285, 6.441], [3.427, 6.403, 14.062], [2.617, 3.41, 10.724], [0.834, 7.8, 9.891], [9.103, 3.782, 11.095], [5.356, 5.294, 11.439], [4.112, 3.984, 8.504], [5.928, 7.349, 8.451], [10.37, 1.303, 6.104], [8.755, 5.389, 11.366], [9.644, 3.325, 12.531], [1.483, 3.366, 7.796], [1.096, 8.613, 15.122], [5.082, 9.79, 10.91], [0.288, 3.943, 14.731], [2.164, 4.437, 12.99], [8.346, 4.826, 5.325], [0.507, 6.146, 18.409], [3.605, 5.382, 22.816], [0.103, 0.131, 22.813], [7.341, 6.556, 18.866], [7.103, 7.91, 22.626], [3.295, 3.344, 19.888], [6.141, 2.395, 18.752], [3.918, 9.667, 17.946], [5.361, 6.964, 21.014], [1.711, 1.437, 20.957], [0.012, 9.373, 17.928], [0.104, 3.908, 24.202], [0.501, 0.755, 15.31], [8.852, 2.615, 24.573], [9.563, 2.597, 16.48], [1.854, 1.245, 23.096], [7.161, 9.762, 20.057], [5.353, 7.867, 24.581], [3.605, 3.907, 24.198], [8.623, 3.583, 19.654], [5.356, 1.244, 23.096], [5.587, 10.046, 16.692], [2.166, 6.507, 20.803], [9.014, 1.356, 20.973], [3.602, 2.656, 22.612], [7.173, 1.201, 20.089], [6.592, 2.142, 16.27], [1.858, 5.055, 24.632], [3.604, 0.129, 22.81], [8.854, 6.5, 23.113], [1.853, 2.614, 24.566], [9.242, 7.587, 16.316], [0.309, 4.366, 16.724], [8.854, 10.311, 24.63], [0.105, 5.384, 22.82], [7.078, 7.866, 20.496], [0.103, 9.164, 24.208], [0.975, 7.884, 17.138], [0.445, 4.292, 20.231], [5.354, 2.613, 24.568], [0.096, 2.66, 22.614], [9.932, 0.637, 17.33], [5.354, 5.054, 24.631], [2.216, 4.989, 19.36], [0.095, 7.911, 22.627], [8.851, 7.868, 24.588], [7.239, 9.125, 14.281], [7.103, 2.658, 22.613], [4.568, 4.208, 15.565], [8.853, 1.248, 23.098], [7.858, 3.154, 17.704], [5.356, 6.496, 23.109], [7.105, 3.907, 24.201], [8.758, 6.733, 20.912], [5.268, 1.287, 20.96], [8.966, 4.88, 17.464], [1.05, 5.724, 14.006], [3.604, 9.163, 24.205], [7.106, 5.383, 22.818], [1.855, 10.31, 24.626], [9.284, 5.51, 19.415], [5.353, 10.31, 24.627], [1.851, 7.868, 24.58], [8.856, 5.056, 24.634], [4.835, 2.738, 17.131], [3.611, 7.791, 20.356], [7.104, 9.162, 24.207], [2.001, 3.968, 17.612], [1.854, 6.497, 23.11], [7.105, 0.13, 22.813], [3.602, 7.908, 22.624], [5.22, 8.18, 18.812], [1.322, 9.74, 11.655], [9.653, 6.438, 13.872], [7.035, 6.217, 15.09], [6.218, 9.36, 12.48], [3.491, 9.881, 19.976], [10.495, 2.439, 20.459], [3.53, 1.531, 20.245], [9.839, 2.116, 14.061], [5.578, 6.319, 18.06], [2.644, 8.025, 18.306], [4.028, 6.251, 11.356], [2.452, 10.037, 16.648], [7.389, 0.111, 11.664], [5.461, 0.333, 13.783], [9.899, 0.66, 12.693], [4.605, 8.304, 12.891], [0.37, 1.794, 18.793], [4.048, 5.836, 19.0], [8.153, 1.724, 14.305], [4.097, 1.666, 15.601], [6.795, 0.31, 15.541], [5.13, 5.722, 14.816], [8.384, 7.46, 14.791], [4.926, 6.891, 16.379], [3.816, 1.272, 18.341], [1.186, 6.06, 15.905], [6.118, 4.536, 17.543], [8.317, 1.229, 18.387]]}, "run_times": ["melt and quench of 2 cells with the learned potential PET-MAD, 64 runs (172 atoms): 2,526 to 6,703 s each on 4 vCPUs (AMD EPYC, Intel Xeon).", "r²SCAN relaxation, 128 runs (172 atoms): 105 to 1,336 s each on 16 vCPUs (AMD EPYC, Intel Xeon).", "HSE06 single point, 4 runs (172 atoms): 536 to 884 s each on 16 vCPUs (AMD EPYC)."]}